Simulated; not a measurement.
{"formula": "C2H6Br2SSe", "space_group": "P2_1/c", "property": "band gap", "method": {"name": "HSE06, without phonons or spin–orbit coupling, but for the values that name the coupling", "program": "dft", "known_error": ""}, "structure": {"cell": {"a": 6.515, "b": 6.935, "c": 16.026, "beta": 101.05}, "sites": [["C", "4e", 0.1328, 0.0681, 0.1635], ["C", "4e", 0.1811, 0.7051, 0.9276], ["H", "4e", 0.0587, 0.5988, 0.93], ["H", "4e", 0.1056, 0.5365, 0.6119], ["H", "4e", 0.1915, 0.6893, 0.4786], ["H", "4e", 0.197, 0.5001, 0.7239], ["H", "4e", 0.2359, 0.1841, 0.1508], ["H", "4e", 0.3302, 0.6338, 0.9286], ["Se", "4e", 0.3327, 0.0726, 0.826], ["S", "4e", 0.1088, 0.6796, 0.3263], ["Br", "4e", 0.2756, 0.1996, 0.9649], ["Br", "4e", 0.3789, 0.5616, 0.1716]], "relaxed_in": "r²SCAN+rVV10", "starting_structure": "a measured one from the Crystallography Open Database"}, "values": {"band_gap_eV": 3.3, "gap_type": "direct", "valence_top_at": "Γ", "conduction_bottom_at": "Γ", "least_direct_gap_eV": 3.3, "band_gap_with_spin_orbit_eV": 3.28}, "ground_state": {"method": "r²SCAN+rVV10", "program": "dft", "energy_above_hull_meV_per_atom": 8, "band_gap_eV": 2.51, "magnetic_order": "none"}, "notes_on_the_results": {"notes": ["The gap with spin–orbit coupling is HSE06's, less the 0.02 eV that the coupling takes from the gap in r²SCAN on this structure."]}, "run_times": {"this_property": ["HSE06 single point with band energies (48 atoms, 18 k-points, bands at 7 k-points): 62 s on 32 vCPUs (Intel Xeon).", "r²SCAN single point, 2 runs (48 atoms): 13 s (18 k-points) and 22 s (60 k-points) on 16 vCPUs (Intel Xeon).", "r²SCAN single point with band energies, 2 runs (48 atoms, 18 k-points): 10 s (bands at 20 k-points) and 25 s (bands at 42 k-points) on 16 vCPUs (Intel Xeon).", "r²SCAN+SOC single point with band energies (48 atoms, 18 k-points, with a search for the band edges over many further k-points): 45 s on 16 vCPUs (Intel Xeon).", "Together these used 64 vCPU-minutes.", "Of these, the runs added for a study of the band edges with spin–orbit coupling (methods run: r²SCAN, r²SCAN+SOC) used 31 vCPU-minutes.", "A calculation may also rest on runs that weren't added for it."]}}